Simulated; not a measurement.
{"formula": "CaNi2Zn9", "space_group": "P6/mmm", "property": "Bader charges", "method": {"name": "r²SCAN, with Bader's analysis of the density", "program": "our DFT code", "known_error": "In our tests on over 100 crystals, our DFT code's and VASP's mean charges of an element differed by 0.01 e in the median, and by about 0.3 e at most, in perchlorates, where our DFT code's match a calculation with all the electrons."}, "notes": ["Sites are numbered by element in the order of the structure's list, and are given only where an element's atoms differ by 0.05 e or more.", "A Bader charge is not an oxidation state: in a salt it's usually smaller, and in an alloy it also counts how the atoms share the space.", "Our own script averages the atoms' charges, and gives any maximum of the density on a bond between two like atoms of a non-metal or metalloid to those atoms.", "Electrons between the atoms, as in an electride, count as an atom's unless the density has a maximum there."], "values": {"mean_charges_e": {"Ca": 1.28, "Ni": -0.45, "Zn": -0.04}, "charges_of_unlike_sites_e": {"Zn1": 0.09, "Zn2": -0.11}, "mean_basin_volumes_Å3": {"Ca": 13.8, "Ni": 13.3, "Zn": 15.6}}, "structure": {"cell": {"a": 8.275, "c": 3.042}, "sites": [["Ca", "1a", 0, 0, 0], ["Ni", "2c", "1/3", "2/3", 0], ["Zn", "3f", 0.5, 0, 0], ["Zn", "6m", 0.1928, 0.3856, 0.5]], "relaxed_in": "r²SCAN", "starting_structure": "a calculated one from the Alexandria database"}, "ground_state": {"method": "r²SCAN", "program": "our DFT code", "energy_above_hull_meV_per_atom": 129, "magnetic_order": "none"}, "notes_on_the_results": {"notes": ["The remaining notes are on the crystal's structure and ground state.", "Another structure of this formula, one from Alexandria in space group I4_1/amd, lies 107 meV per atom below the crystal."]}, "run_times": {"this_property": ["Our DFT code, r²SCAN single point with Bader charges (12 atoms, 576 k-points): 47 s on 4 vCPUs (Intel Xeon)."]}}